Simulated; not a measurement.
{"formula": "Nb2Cu2GeSi", "space_group": "P4mm", "property": "relaxed structure and formation energy", "method": {"name": "r²SCAN", "program": "dft", "known_error": "On alloys and other crystals with few anions or none in our tests, it missed measured formation enthalpies by 0.05 eV per atom and volumes by 1.5% on average. Its competing phases and elements may have used any of our builds. Put on one zero, their energies agreed within 0.13 meV per atom in nine of ten, but about one magnetic run in fifty ended in another state."}, "notes": ["A learned potential took the relaxation's first steps, and DFT finished it. No distortion of lower symmetry was looked for, except any that an order of spins or orbitals brings, so the crystal may be unstable against one.", "The hull is built from a list of measured and predicted phases of these elements, in the same method. Most of those were relaxed by a learned potential and then loosely by DFT, which in a few left the potential's cell as it was.", "In our tests the cohesive energies of 22 transition metals missed by 0.4 eV per atom on average, and a compound carries its elements' errors in proportion.", "The states at the Fermi level are averaged over about 0.1 eV.", "A label such as Nb1 counts that element's sites, in the structure's order.", "The formation energy is relative to bcc Nb, fcc Cu, diamond Ge and diamond Si.", "Our list of phases has no other structure of this formula, so none was compared."], "structure": {"cell": {"a": 3.587, "c": 6.683}, "sites": [["Nb", "1a", 0, 0, 0], ["Nb", "1b", 0.5, 0.5, 0.2713], ["Cu", "2c", 0.5, 0, 0.6479], ["Ge", "1a", 0, 0, 0.3981], ["Si", "1b", 0.5, 0.5, 0.8813]], "relaxed_in": "r²SCAN", "before_relaxation": {"source": "a calculated one from the Open Quantum Materials Database", "space_group": "P4mm", "cell": {"a": 3.6, "c": 6.737}, "sites": [["Nb", "1a", 0, 0, 0], ["Nb", "1b", 0.5, 0.5, 0.2712], ["Cu", "2c", 0.5, 0, 0.6478], ["Ge", "1a", 0, 0, 0.3957], ["Si", "1b", 0.5, 0.5, 0.8836]]}}, "values": {"formation_energy_eV_per_atom": -0.435, "energy_above_hull_meV_per_atom": 0, "cohesive_energy_eV_per_atom": 5.3, "band_gap_eV": 0.0, "states_at_fermi_level_per_eV_per_atom": 0.17, "unenhanced_sommerfeld_coefficient_mJ_per_K2_per_mol_of_atoms": 0.4, "density_g_per_cm3": 7.99, "volume_Å3_per_atom": 14.33, "magnetic_order": "none", "dimensions_of_bonding": 3, "is_polar": true, "nearest_neighbours_Å": {"Cu–Si": 2.38, "Cu–Ge": 2.45, "Nb–Si": 2.61}, "neighbours": {"Nb1": "4 Si at 2.66 Å, 1 Ge at 2.66 Å, 4 Cu at 2.96 Å and 4 Nb at 3.12 Å", "Nb2": "1 Si at 2.61 Å, 4 Ge at 2.67 Å, 4 Cu at 3.09 Å and 4 Nb at 3.12 Å", "Cu": "2 Si at 2.38 Å, 2 Ge at 2.45 Å, 4 Cu at 2.54 Å and 4 Nb (2 at 2.96 and 2 at 3.09 Å) [cuboctahedron]", "Ge": "4 Cu at 2.45 Å and 5 Nb (1 at 2.66 and 4 at 2.67 Å)", "Si": "4 Cu at 2.38 Å and 5 Nb (1 at 2.61 and 4 at 2.66 Å)"}, "shortest_distances_of_other_pairs_Å": {"Ge–Ge": 3.59, "Si–Si": 3.59}, "lowest_mixture_of_other_formulas": [{"formula": "NbCuGe", "space_group": "P4/nmm", "share_of_atoms": 0.5, "formation_energy_eV_per_atom": -0.344, "structure_is_from": "OQMD"}, {"formula": "NbCuSi", "space_group": "P4/nmm", "share_of_atoms": 0.5, "formation_energy_eV_per_atom": -0.526, "structure_is_from": "OQMD"}], "energy_above_that_mixture_meV_per_atom": 0}, "notes_on_the_results": {"notes": ["The relaxed crystal is itself among the listed phases, one from OQMD.", "No lower state came from starting with parallel spins.", "It has no gap, as the valence and conduction bands overlap, by at least 0.42 eV."]}, "run_times": {"relaxation_and_ground_state": ["The learned potential PET-MAD, first guess at the structure, which DFT may not use (6 atoms): 9 s on 4 vCPUs (AMD EPYC).", "r²SCAN single point, 5 runs (6 atoms): from 7 s (384 k-points, light settings) to 13 s (980 k-points) on 4 vCPUs (AMD EPYC), summing to 54 s.", "r²SCAN relaxation (6 atoms, 432 k-points, 6 steps): 17 s on 4 vCPUs (AMD EPYC).", "r²SCAN single point with band energies, 3 runs (6 atoms, 512 k-points): from 9 s (bands at 7 k-points) to 26 s (bands at 233 k-points) on 4 vCPUs (AMD EPYC), summing to 46 s.", "r²SCAN single point with band energies (6 atoms, 512 k-points, bands at 734 k-points): 12 s on 16 vCPUs (AMD EPYC).", "Together these used 12 vCPU-minutes."]}}